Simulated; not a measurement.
{"material": "amorphous SiO₂/largely crystalline HfO₂ with an oxide layer of 50% Li and 50% Ti", "family": "dipole layers between amorphous silica and largely crystalline hafnia", "design": {"dopant": "Li", "codopant": "Ti", "share": 50}, "added_cations_1e14_per_cm2": {"Li": 3.63, "Ti": 3.63}, "method": "Learned potentials made this structure. NEP89 quenched the two films, and PET-MAD relaxed them, and then, with every mass set to 25 u, melted the middle of the stack at 5000 K, held it at 3200 K for 4.5 ps, cooled it to 1400 K in 9 ps and then to 100 K, and relaxed it. r²SCAN at 500 eV (PAW, Γ point, dipole correction) then relaxed it for up to 12 steps, towards 0.12 eV/Å. Atoms tagged 0 stayed where the potentials put them, and those tagged 2 moved as one body. The undoped stacks' and crystalline oxides' values were calculated beforehand in the DFT code, with the same PAW files. A threshold shift is the vacuum step of a blank, which is the same stack with a layer of HfO₂, less this stack's.", "check_against_measurements": "This method missed its check: for six elements, differences between mean shifts were 0.32 V off, where 0.25 was allowed and predicting no change gives 0.44. That supports a large change's direction, and not its size. The other quantities are unchecked. No measured shift was compared for Li. Measured with Ti alone, in other stacks: about +0.25 V for 1 nm of its oxide (Maeng et al., Applied Physics Letters 96, 082905, 2010).", "limits": "There is no silicon channel, gate metal or fixed charge, and the layer was put at the interface by hand. The potentials have no explicit long-range electrostatics. PET-MAD's energies favour large dipoles more than r²SCAN's do, so it probably exaggerates differences between layers. The slab's free faces can set its gap. The melt's height is fixed by an assumed volume for each oxide, which the added thickness mostly repeats.", "note": "This is one small glass. Its step scatters from glass to glass by 0.6 to 1.2 V, depending on the layer, so only the mean of many is a prediction. A state's shares are as the DFT code divides it among the atoms, and another division would give other shares.", "zero_of_the_shifts": "The blank only adds HfO₂ to HfO₂, which should shift nothing, yet its vacuum step lies 0.26 ± 0.05 V from that of the stack with no layer, for an unknown cause. So the zero of these shifts is unsure by about that much, and those from the blank were mostly more negative than the measured ones.", "threshold_shift_of_all_cells_V": {"mean": -0.652, "standard_error": 0.075, "cells": 128, "mean_from_the_stack_with_no_layer": -0.387}, "r2SCAN": {"vacuum_step_hafnia_less_silica_eV": -0.798, "slab_gap_eV": 3.703, "highest_filled_state_shares": {"Si": 0.0, "O": 0.95, "Hf": 0.05, "Li": 0.0, "Ti": 0.0}, "lowest_empty_state_shares": {"Si": 0.0, "O": 0.22, "Hf": 0.04, "Li": 0.0, "Ti": 0.74}, "threshold_shift_V": -0.997, "largest_force_left_eV_per_angstrom": 0.108, "dopants": {"Li": {"effective_coordination_number": 2.78, "oxygen_bond_angstrom": 1.949, "share_of_its_oxygens_on_Si": 0.2, "share_of_its_oxygens_on_Hf": 0.7}, "Ti": {"effective_coordination_number": 3.78, "oxygen_bond_angstrom": 1.838, "share_of_its_oxygens_on_Si": 0.33, "share_of_its_oxygens_on_Hf": 0.53}}, "Si_O_Si_bridges": 45, "oxygens_on_one_Si": 6, "O_O_bonds": 0}, "structure_from_the_learned_potentials": {"cell_angstrom": [10.5, 10.5, 28.0], "elements": "Si O O Si O O Si O O O O O O O O O O O Si Si O Si O O O O Si Si O O Si O O Si Si O Si O Si Si O O O O Si Si O O O O O O O Si Si O O O Si Si Si O O Si O O O Si O O O Si O O O O Hf O O O O Hf O O O O Hf O O O O O O Hf O Hf O O Hf O O O O Hf Hf Hf Hf Hf O Hf Hf Hf Hf O Hf Hf Hf O Hf O O O O Hf O Hf O O O O O O O O O O Hf O O Hf O Hf O O O Li O Ti O Li Li Li O Ti O O O Ti O Ti O O", "tags": "001001101000110110010000100110111011001001111000011011011100100101110101111211211112112222121222212212221121211121221122111221112212122211222112111111111111111111", "positions_angstrom": [[9.808, 4.388, 6.017], [6.827, 3.411, 7.811], [9.825, 6.935, 12.075], [0.954, 9.727, 6.464], [6.502, 7.398, 5.468], [4.844, 6.844, 9.972], [2.984, 4.488, 9.16], [2.878, 5.903, 8.373], [8.638, 7.536, 9.803], [0.759, 0.532, 5.478], [5.803, 4.938, 6.02], [9.678, 7.114, 7.472], [5.084, 5.783, 12.307], [3.797, 1.797, 11.606], [9.866, 4.404, 7.632], [3.092, 8.411, 9.168], [0.538, 2.763, 16.775], [4.779, 7.23, 7.305], [6.358, 0.833, 6.452], [8.774, 0.069, 11.163], [8.28, 4.0, 5.622], [10.03, 7.358, 5.909], [0.396, 3.266, 5.524], [7.738, 0.859, 7.351], [6.306, 4.612, 10.187], [0.888, 8.255, 5.783], [6.811, 3.658, 6.214], [10.083, 7.114, 10.503], [2.546, 9.95, 11.24], [4.859, 0.7, 7.168], [0.058, 4.321, 9.074], [2.848, 7.336, 11.609], [6.119, 3.359, 12.458], [3.263, 0.778, 7.603], [5.848, 3.429, 9.144], [3.23, 4.864, 10.729], [3.914, 7.117, 8.648], [10.159, 9.804, 7.486], [5.418, 1.983, 11.722], [6.037, 6.415, 6.663], [4.265, 3.652, 8.63], [0.339, 3.428, 12.566], [5.911, 2.106, 10.137], [1.583, 3.762, 8.935], [3.967, 6.221, 11.246], [0.844, 1.93, 6.329], [7.196, 6.24, 7.822], [6.655, 10.052, 5.471], [10.175, 5.834, 5.342], [1.178, 1.626, 10.89], [0.093, 5.76, 9.801], [2.39, 1.992, 6.892], [0.727, 8.227, 10.275], [2.653, 0.997, 10.743], [7.415, 8.677, 5.865], [9.052, 1.6, 11.764], [9.795, 3.314, 10.062], [3.163, 0.958, 9.202], [9.21, 0.554, 7.998], [8.287, 7.394, 8.24], [10.37, 2.504, 11.352], [6.299, 2.237, 5.608], [8.869, 8.301, 5.221], [2.28, 8.507, 10.592], [10.222, 1.77, 7.529], [7.684, 5.532, 12.303], [9.82, 9.743, 12.126], [6.336, 4.856, 11.805], [7.6, 8.695, 7.508], [9.076, 0.266, 9.574], [2.43, 9.941, 7.132], [8.587, 6.665, 13.082], [6.252, 2.917, 15.395], [6.32, 5.89, 15.554], [8.842, 3.098, 14.513], [6.203, 8.952, 22.768], [2.451, 4.092, 16.866], [2.581, 7.772, 18.484], [2.705, 8.955, 22.77], [9.784, 2.613, 19.013], [9.817, 5.346, 19.194], [9.579, 9.488, 17.194], [9.656, 0.126, 19.02], [4.45, 6.55, 20.765], [0.889, 5.368, 17.063], [10.049, 9.047, 15.226], [4.448, 2.552, 22.342], [9.701, 6.513, 22.726], [0.952, 9.274, 20.956], [2.702, 3.7, 22.779], [9.146, 6.114, 14.502], [6.199, 1.259, 22.712], [8.09, 0.473, 14.233], [2.702, 10.389, 21.236], [0.944, 1.304, 20.756], [6.204, 10.39, 21.239], [4.448, 1.299, 20.756], [1.017, 10.368, 17.189], [9.703, 10.394, 21.242], [9.703, 8.957, 22.774], [8.236, 5.507, 17.078], [4.453, 9.272, 20.95], [7.952, 1.303, 20.76], [4.453, 7.806, 22.346], [0.939, 1.382, 18.56], [7.888, 1.574, 18.65], [0.949, 2.552, 22.346], [0.403, 2.921, 14.491], [6.196, 3.7, 22.769], [0.965, 6.588, 18.717], [6.379, 4.312, 16.996], [9.701, 4.09, 17.635], [7.954, 7.806, 22.347], [4.395, 0.231, 17.056], [6.2, 5.14, 21.245], [2.7, 5.141, 21.252], [4.367, 6.423, 18.581], [2.682, 0.17, 19.148], [0.952, 7.808, 22.351], [9.7, 1.261, 22.717], [2.668, 5.292, 19.122], [4.956, 8.158, 17.694], [8.028, 3.069, 17.296], [9.702, 5.143, 21.253], [7.955, 6.552, 20.764], [2.875, 9.325, 17.252], [7.926, 0.293, 17.097], [6.138, 5.492, 18.921], [7.952, 4.026, 20.959], [7.956, 9.275, 20.954], [5.895, 2.715, 18.38], [2.702, 6.513, 22.722], [6.202, 0.168, 19.059], [2.698, 1.258, 22.707], [0.951, 4.027, 20.964], [6.205, 6.51, 22.717], [6.191, 9.591, 16.986], [2.744, 2.535, 18.154], [4.447, 4.023, 20.954], [7.95, 2.554, 22.346], [9.699, 3.703, 22.778], [4.426, 1.426, 18.679], [2.696, 8.498, 15.55], [0.948, 6.554, 20.768], [7.724, 7.955, 13.577], [1.06, 7.873, 15.055], [6.015, 1.034, 12.877], [7.83, 6.719, 15.728], [10.162, 7.902, 18.114], [8.051, 6.451, 18.859], [4.174, 8.569, 14.341], [6.008, 8.662, 10.85], [7.345, 9.882, 11.392], [6.508, 9.555, 13.29], [5.178, 8.788, 12.551], [0.5, 1.012, 14.207], [5.841, 9.459, 15.051], [7.292, 2.276, 14.141], [7.785, 8.244, 16.848], [9.734, 10.264, 13.905], [2.169, 3.759, 14.982], [4.284, 4.967, 17.067]]}, "structure_after_r2SCAN": {"cell_angstrom": [10.5, 10.5, 28.0], "elements": "Si O O Si O O Si O O O O O O O O O O O Si Si O Si O O O O Si Si O O Si O O Si Si O Si O Si Si O O O O Si Si O O O O O O O Si Si O O O Si Si Si O O Si O O O Si O O O Si O O O O Hf O O O O Hf O O O O Hf O O O O O O Hf O Hf O O Hf O O O O Hf Hf Hf Hf Hf O Hf Hf Hf Hf O Hf Hf Hf O Hf O O O O Hf O Hf O O O O O O O O O O Hf O O Hf O Hf O O O Li O Ti O Li Li Li O Ti O O O Ti O Ti O O", "tags": "001001101000110110010000100110111011001001111000011011011100100101110101111211211112112222121222212212221121211121221122111221112212122211222112111111111111111111", "positions_angstrom": [[9.808, 4.388, 6.017], [6.827, 3.411, 7.811], [9.811, 6.878, 12.083], [0.954, 9.727, 6.464], [6.502, 7.398, 5.468], [4.851, 6.831, 9.959], [2.981, 4.486, 9.162], [2.878, 5.903, 8.373], [8.634, 7.509, 9.803], [0.759, 0.532, 5.478], [5.803, 4.938, 6.02], [9.678, 7.114, 7.472], [5.11, 5.749, 12.285], [3.718, 1.787, 11.564], [9.866, 4.404, 7.632], [3.096, 8.409, 9.168], [0.291, 2.47, 16.609], [4.779, 7.23, 7.305], [6.358, 0.833, 6.452], [8.694, -0.005, 11.102], [8.28, 4.0, 5.622], [10.03, 7.358, 5.909], [0.396, 3.266, 5.524], [7.738, 0.859, 7.351], [6.28, 4.568, 10.154], [0.888, 8.255, 5.783], [6.811, 3.658, 6.214], [10.072, 7.07, 10.509], [2.488, 9.924, 11.232], [4.859, 0.7, 7.168], [0.042, 4.28, 9.076], [2.827, 7.298, 11.595], [6.044, 3.272, 12.394], [3.263, 0.778, 7.603], [5.831, 3.394, 9.122], [3.246, 4.858, 10.725], [3.914, 7.117, 8.648], [10.159, 9.804, 7.486], [5.342, 1.919, 11.649], [6.037, 6.415, 6.663], [4.265, 3.652, 8.63], [0.185, 3.37, 12.518], [5.858, 2.048, 10.076], [1.58, 3.75, 8.948], [3.984, 6.214, 11.248], [0.844, 1.93, 6.329], [7.196, 6.24, 7.822], [6.655, 10.052, 5.471], [10.175, 5.834, 5.342], [1.098, 1.572, 10.859], [0.06, 5.703, 9.827], [2.39, 1.992, 6.892], [0.726, 8.163, 10.249], [2.579, 0.967, 10.722], [7.415, 8.677, 5.865], [8.957, 1.523, 11.714], [9.74, 3.239, 9.993], [3.125, 0.937, 9.194], [9.21, 0.554, 7.998], [8.287, 7.394, 8.24], [10.272, 2.435, 11.3], [6.299, 2.237, 5.608], [8.869, 8.301, 5.221], [2.267, 8.475, 10.582], [10.222, 1.77, 7.529], [7.717, 5.364, 12.19], [9.742, 9.633, 12.011], [6.31, 4.768, 11.769], [7.6, 8.695, 7.508], [9.062, 0.233, 9.545], [2.43, 9.941, 7.132], [8.507, 6.554, 12.993], [6.038, 2.64, 15.207], [6.056, 5.581, 15.303], [8.712, 2.951, 14.542], [5.865, 8.634, 22.526], [2.171, 3.843, 16.8], [2.216, 7.437, 18.103], [2.367, 8.637, 22.528], [9.464, 2.289, 18.772], [9.493, 5.011, 18.956], [9.245, 9.189, 16.997], [9.316, -0.186, 18.795], [4.112, 6.232, 20.524], [0.55, 5.081, 16.833], [9.824, 8.796, 15.045], [4.11, 2.234, 22.1], [9.363, 6.196, 22.485], [0.614, 8.956, 20.715], [2.364, 3.382, 22.538], [8.99, 5.994, 14.426], [5.861, 0.941, 22.471], [7.976, 0.283, 14.079], [2.364, 10.071, 20.994], [0.606, 0.986, 20.515], [5.866, 10.072, 20.998], [4.11, 0.981, 20.514], [0.679, 10.071, 16.976], [9.365, 10.076, 21.001], [9.365, 8.639, 22.533], [7.912, 5.232, 16.903], [4.115, 8.954, 20.709], [7.614, 0.985, 20.519], [4.115, 7.488, 22.104], [0.626, 1.078, 18.339], [7.561, 1.271, 18.43], [0.611, 2.234, 22.105], [0.276, 2.712, 14.4], [5.858, 3.383, 22.528], [0.597, 6.301, 18.471], [6.057, 4.066, 16.821], [9.378, 3.771, 17.399], [7.616, 7.488, 22.105], [4.061, -0.043, 16.796], [5.862, 4.822, 21.004], [2.362, 4.823, 21.01], [4.036, 6.172, 18.356], [2.363, -0.169, 18.901], [0.614, 7.49, 22.11], [9.362, 0.943, 22.475], [2.328, 5.0, 18.865], [4.623, 7.886, 17.45], [7.669, 2.81, 17.158], [9.364, 4.826, 21.011], [7.617, 6.234, 20.523], [2.547, 9.056, 16.962], [7.615, 0.023, 16.859], [5.811, 5.224, 18.689], [7.614, 3.708, 20.718], [7.618, 8.957, 20.712], [5.52, 2.422, 18.137], [2.364, 6.195, 22.481], [5.871, -0.147, 18.808], [2.36, 0.941, 22.466], [0.613, 3.709, 20.723], [5.867, 6.192, 22.475], [5.866, 9.336, 16.771], [2.43, 2.243, 18.022], [4.109, 3.705, 20.713], [7.612, 2.236, 22.105], [9.361, 3.385, 22.537], [4.093, 1.107, 18.451], [2.415, 8.344, 15.209], [0.61, 6.237, 20.527], [7.541, 7.797, 13.364], [0.803, 7.607, 14.708], [5.934, 0.913, 12.741], [7.546, 6.431, 15.574], [9.739, 7.597, 17.961], [7.76, 6.201, 18.637], [3.901, 8.592, 14.018], [5.995, 8.568, 10.655], [7.272, 9.795, 11.256], [6.373, 9.411, 13.121], [5.065, 8.7, 12.283], [0.431, 0.821, 14.063], [5.597, 9.307, 14.813], [7.194, 2.1, 14.042], [7.44, 7.977, 16.636], [9.633, 10.097, 13.798], [2.023, 3.508, 14.901], [3.994, 4.731, 16.863]]}, "run_times": ["melt and quench of 2 cells with the learned potential PET-MAD, 64 runs (162 atoms): 2,114 to 5,623 s each on 4 vCPUs (AMD EPYC, Intel Xeon).", "r²SCAN relaxation, 128 runs (162 atoms): 72 to 1,006 s each on 16 vCPUs (AMD EPYC, Intel Xeon).", "HSE06 single point, 4 runs (162 atoms): 407 to 1,090 s each on 16 vCPUs (AMD EPYC, Intel Xeon)."]}